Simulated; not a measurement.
{"formula": "Bi3In4S10", "space_group": "P-1", "property": "point defect", "of": {"defect": "Br on S's site", "site": ["S", "2i", 0.3686, 0.5193, 0.8976]}, "method": {"name": "DD-RSH-CAM supercell at one k-point, with the atoms held where r²SCAN left them after a search in PBEsol, and corrected for its size", "program": "VASP 6.6.1, with our DFT code for the band gap and the permittivities, and pydefect 0.10.1 for the correction", "known_error": "Seventeen donors' levels were 0.19 eV from measured ones on average, but the six deeper than 0.1 eV were 0.4 off and the worst 1.7."}, "notes": ["Charges from +1 to −1 were calculated, in a supercell of 136 atoms whose images lie 14.0 Å apart. There, at one mean-value k-point, away from Γ, VASP relaxed 14 defect structures with PBEsol, and then, with r²SCAN, the best at each charge that the defect held. A relaxation stops, often at its first step in the second functional, once it is predicted to gain under 4 meV more in the first or 8 meV in the second, and that gain is counted. One that runs out of steps may have up to 50 meV left. The size correction (after Kumagai and Oba) uses a static permittivity of 32 to 62 by axis. Of three sites it is on the one that is lowest at a charge of +1, by 0.07 and 0.31 eV in PBEsol. Its other charges were started only there, and on another site its levels may differ. Of the 40 sites that S has, only three were calculated.", "Only the nearest neighbours are listed, so longer bonds may be left out.", "The remaining notes are on the crystal's structure and ground state.", "Without spin–orbit coupling, the gap in r²SCAN of a compound of Pb, Bi or Po can be far wider than the real one, as it is in PbTe and Bi₂Te₃.", "With spin–orbit coupling a gap in r²SCAN is usually too narrow, so it needn't be nearer the real one than the gap without."], "caution": "The crystal's structure or ground state is in some doubt; see the notes after the results.", "values": {"host_band_gap_eV": 1.63, "stable_charges": [1, -1], "transition_levels": [{"charges": "+1/-1", "above_valence_band_eV": 1.35, "below_conduction_band_eV": 0.28}]}, "structure": {"cell": {"a": 7.705, "b": 11.677, "c": 17.923, "alpha": 82.18, "beta": 89.96, "gamma": 89.96}, "sites": [["Bi", "2i", 0.0764, 0.247, 0.1163], ["Bi", "2i", 0.1242, 0.4443, 0.8117], ["Bi", "2i", 0.1271, 0.3099, 0.3659], ["Bi", "2i", 0.3276, 0.751, 0.8837], ["Bi", "2i", 0.3748, 0.5397, 0.1894], ["Bi", "2i", 0.3763, 0.6893, 0.6342], ["In", "2i", 0.1254, 0.0892, 0.7618], ["In", "2i", 0.125, 0.4026, 0.5798], ["In", "2i", 0.1248, 0.957, 0.4153], ["In", "2i", 0.1286, 0.8754, 0.0598], ["In", "2i", 0.3745, 0.0435, 0.5842], ["In", "2i", 0.375, 0.5993, 0.4199], ["In", "2i", 0.3759, 0.9161, 0.2372], ["In", "2i", 0.3786, 0.1277, 0.9457], ["S", "2i", 0.1198, 0.2622, 0.9715], ["S", "2i", 0.1198, 0.4789, 0.1022], ["S", "2i", 0.1225, 0.0453, 0.2725], ["S", "2i", 0.1244, 0.6678, 0.7405], ["S", "2i", 0.1252, 0.1859, 0.6188], ["S", "2i", 0.125, 0.6173, 0.5235], ["S", "2i", 0.1253, 0.8974, 0.5603], ["S", "2i", 0.1249, 0.9797, 0.9133], ["S", "2i", 0.1261, 0.7807, 0.1971], ["S", "2i", 0.1268, 0.543, 0.3305], ["S", "2i", 0.3686, 0.5193, 0.8976], ["S", "2i", 0.3702, 0.7327, 0.0278], ["S", "2i", 0.3723, 0.9556, 0.7275], ["S", "2i", 0.3753, 0.1028, 0.4391], ["S", "2i", 0.3747, 0.2196, 0.8069], ["S", "2i", 0.3753, 0.3836, 0.4767], ["S", "2i", 0.3765, 0.0178, 0.0863], ["S", "2i", 0.3756, 0.3215, 0.257], ["S", "2i", 0.3763, 0.4563, 0.67], ["S", "2i", 0.3756, 0.8163, 0.3804]], "relaxed_in": "r²SCAN", "starting_structure": "a calculated one from the Materials Project"}, "ground_state": {"method": "r²SCAN", "program": "our DFT code", "energy_above_hull_meV_per_atom": 9, "magnetic_order": "none"}, "notes_on_the_results": {"notes": ["VASP then ran DD-RSH-CAM on three of the defect's structures and on the perfect cell, with the atoms held. Those are the states that were stable in r²SCAN or might become so, and the hybrid hasn't tested any other charge. The valence-band top is the perfect cell's highest level, moved by r²SCAN's step from its k-point to the true top, and the gap of 1.6 eV is DD-RSH-CAM's by our DFT code. These values leave out spin–orbit coupling, which narrows the ground state's gap by 0.28 eV. DD-RSH-CAM's share of exact exchange falls from 100% at short range to 10% at long range, which is the inverse of the crystal's electronic permittivity, and is half way between at 0.4 Å.", "As the Fermi level rises through the gap, the defect's charge goes from +1 to −1. (+1/−1) lies 1.35 eV above the valence-band top and 0.28 eV below the conduction-band bottom. It takes more than one electron at once (negative U), and there the charge 0 lies 0.28 eV higher by a hydrogen-like estimate.", "Counting from the valence-band top, the study from r²SCAN's energies, in HSE06's gap of 1.6 eV, has (+1/−1) at 1.36 eV. That puts (+1/−1) 0.22 eV below HSE06's conduction-band bottom.", "At a charge of +1, it has 3 Bi at 2.93 to 3.14 Å, where S had 3 Bi at 2.66 to 2.70 Å. At a charge of −1, it has 2 Bi at 2.72 to 2.95 Å and 1 S at 3.11 Å, where S had 3 Bi at 2.66 to 2.70 Å (of which 1 Bi is now 3.81 Å away), and lies 1.2 Å off the site.", "The remaining notes are on the crystal's structure and ground state.", "The crystal's relaxation began in space group P1 with 68 atoms in the primitive cell, and ended within 0.03 Å of the higher symmetry of space group P-1.", "The ground state's band edges weren't searched for again with spin–orbit coupling, so its gap with that may be too wide."]}, "run_times": {"this_property": ["Our DFT code, r²SCAN DFPT permittivity and Born charges with their ground state (68 atoms, 12 k-points, further k-points of its own for the field's response): 9.2 min on 16 vCPUs (Intel Xeon).", "Our DFT code, RPA@r²SCAN dielectric matrix at one q-point with its ground state (68 atoms, 1 k-point, 6,665 empty bands, 100 eV screening cutoff): 31 min on 16 vCPUs (Intel Xeon).", "Our DFT code, DD-RSH-CAM single point (68 atoms, 4 k-points): 18 min on 32 vCPUs (Intel Xeon).", "Our DFT code, DD-RSH-CAM's screened stand-in single point with band energies (68 atoms, 4 k-points, bands at 3 k-points): 3.4 h on 32 vCPUs (Intel Xeon).", "Our DFT code, r²SCAN single point, 2 runs (68 atoms): 26 s (8 k-points) and 80 s (30 k-points) on 16 vCPUs (Intel Xeon).", "Our DFT code, HSE06 single point with band energies (68 atoms, 4 k-points, bands at 3 k-points): 3.8 h on 32 vCPUs (Intel Xeon).", "Our DFT code, r²SCAN single point with band energies (68 atoms, 18 k-points, bands at 4 k-points): 94 s on 16 vCPUs (Intel Xeon).", "Our DFT code, r²SCAN DFPT Γ-point phonons, permittivity and Born charges with their ground state (68 atoms, 12 k-points, further k-points of its own for the field's response): 79 min on 16 vCPUs (Intel Xeon).", "pydefect, finite-size charge corrections, 21 runs: 2 to 9 s each on 4 vCPUs, summing to 60 s.", "Its runs, timed or not, include those on the perfect crystal, and the semilocal search for the defect's structures."]}}